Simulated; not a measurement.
{"material": "amorphous SiO₂/largely crystalline HfO₂ with an oxide layer of 75% Mo and 25% Dy", "family": "dipole layers between amorphous silica and largely crystalline hafnia", "design": {"dopant": "Mo", "codopant": "Dy", "share": 25}, "added_cations_1e14_per_cm2": {"Dy": 1.81, "Mo": 5.44}, "method": "Learned potentials made this structure. NEP89 quenched the two films, and PET-MAD relaxed them, and then, with every mass set to 25 u, melted the middle of the stack at 5000 K, held it at 3200 K for 4.5 ps, cooled it to 1400 K in 9 ps and then to 100 K, and relaxed it. r²SCAN in our DFT code at 500 eV (PAW, Γ point, dipole correction) then relaxed it for up to 12 steps, towards 0.12 eV/Å. Atoms tagged 0 stayed where the potentials put them, and those tagged 2 moved as one body. The undoped stacks' and crystalline oxides' values were calculated beforehand in our DFT code, with the same PAW files. A threshold shift is the vacuum step of a blank, which is the same stack with a layer of HfO₂, less this stack's. The learned potential is poor for open 4f shells, so it melted Y in place of Dy, and only the DFT relaxation tells the two apart. There Dy is trivalent, with its 4f electrons held in the core, so their levels are left out of the gap.", "check_against_measurements": "This method missed its check: for six elements, differences between mean shifts were 0.32 V off, where 0.25 was allowed and predicting no change gives 0.44. That supports a large change's direction, and not its size. The other quantities are unchecked. Measured with Dy alone, in other stacks: about −0.25 V from a 1 nm cap, of which an unknown share reached the interface (Van Elshocht et al., Journal of Vacuum Science and Technology B 27, 209, 2009). No measured shift was compared for Mo.", "limits": "There is no silicon channel, gate metal or fixed charge, and the layer was put at the interface by hand. The potentials have no explicit long-range electrostatics. PET-MAD's energies favour large dipoles more than r²SCAN's do, so it probably exaggerates differences between layers. The slab's free faces can set its gap. The melt's height is fixed by an assumed volume for each oxide, which the added thickness mostly repeats.", "note": "This is one small glass. Its step scatters from glass to glass by 0.6 to 1.2 V, depending on the layer, so only the mean of many is a prediction. A state's shares are as our DFT code divides it among the atoms, and another division would give other shares.", "caution": "Some of these results are doubtful; see the notes after them.", "zero_of_the_shifts": "The blank only adds HfO₂ to HfO₂, which should shift nothing, yet its vacuum step lies 0.26 ± 0.05 V from that of the stack with no layer, for an unknown cause. So the zero of these shifts is unsure by about that much, and those from the blank were mostly more negative than the measured ones. This layer's mean shift is negative from the blank and positive from the stack with no layer, so the calculation doesn't show which way it moves a threshold.", "threshold_shift_of_all_cells_V": {"mean": -0.153, "standard_error": 0.077, "cells": 123, "mean_from_the_stack_with_no_layer": 0.105}, "r2SCAN": {"vacuum_step_hafnia_less_silica_eV": -0.803, "slab_gap_eV": 2.31, "highest_filled_state_shares": {"Si": 0.0, "O": 0.95, "Hf": 0.05, "Mo": 0.0, "Dy": 0.0}, "lowest_empty_state_shares": {"Si": 0.02, "O": 0.38, "Hf": 0.01, "Mo": 0.59, "Dy": 0.0}, "threshold_shift_V": -0.438, "largest_force_left_eV_per_angstrom": 0.139, "dopants": {"Dy": {"effective_coordination_number": 5.06, "oxygen_bond_angstrom": 2.261, "share_of_its_oxygens_on_Si": 0.55, "share_of_its_oxygens_on_Hf": 0.27}, "Mo": {"effective_coordination_number": 4.05, "oxygen_bond_angstrom": 1.795, "share_of_its_oxygens_on_Si": 0.32, "share_of_its_oxygens_on_Hf": 0.24}}, "Si_O_Si_bridges": 41, "oxygens_on_one_Si": 14, "O_O_bonds": 0}, "structure_from_the_learned_potentials": {"cell_angstrom": [10.5, 10.5, 30.0], "elements": "Si Si O O O O Si Si O Si Si Si O O Si O O O O O Si Si Si O Si Si O O Si Si O Si O O O O O Si Si O O O O O O O O O O O Si O Si O O O Si O O O Si O O O O O O O O Si Si O O O O O Hf Hf Hf O O O Hf O O O O O Hf O Hf O Hf O O O O Hf O O Hf O Hf Hf Hf O O Hf Hf O Hf O O O O O Hf O O O O O Hf Hf Hf O Hf O Hf O O O O O O Hf O O O O O Hf O Hf O O O O O O O Mo Dy O Mo O Mo O Mo O O O O Mo O O O Dy O Mo O O O", "tags": "11101110100010000010101010011111000100001110011001001010010111100110010111211111121212222121212112221222111211222212111221212112221111222222112111111111111111111111111111111", "positions_angstrom": [[2.139, 9.76, 12.654], [7.777, 1.26, 8.98], [1.912, 5.721, 9.449], [2.651, 1.291, 7.095], [0.747, 0.048, 12.934], [9.325, 7.848, 15.039], [4.548, 6.561, 11.001], [8.625, 1.405, 5.986], [9.886, 3.801, 10.312], [2.862, 2.906, 7.026], [1.826, 6.92, 8.378], [10.411, 3.842, 5.936], [4.379, 5.047, 10.232], [6.499, 3.457, 7.259], [7.624, 4.631, 7.303], [4.256, 3.054, 6.104], [7.015, 5.874, 6.479], [8.949, 10.359, 5.563], [7.785, 3.614, 11.342], [7.37, 8.236, 5.437], [0.314, 1.496, 13.548], [3.783, 0.12, 7.133], [2.863, 4.482, 9.797], [3.461, 9.398, 6.102], [7.545, 7.268, 11.425], [7.291, 8.768, 8.644], [8.755, 1.414, 7.629], [8.661, 6.11, 11.128], [2.947, 4.206, 17.055], [9.146, 2.582, 11.157], [7.523, 8.148, 10.086], [8.549, 4.751, 10.304], [2.096, 7.242, 5.232], [6.136, 8.044, 7.754], [7.091, 1.838, 5.5], [9.41, 4.262, 15.065], [9.135, 4.276, 6.849], [0.604, 6.722, 5.72], [6.324, 7.329, 6.29], [3.176, 3.6, 8.484], [3.296, 0.077, 13.487], [1.628, 2.421, 13.405], [6.601, 2.255, 9.407], [7.843, 4.937, 8.867], [9.776, 2.42, 5.354], [6.097, 6.506, 11.494], [1.735, 8.315, 9.195], [1.421, 3.504, 6.519], [3.222, 7.095, 7.555], [9.681, 2.151, 12.583], [3.409, 7.758, 6.077], [8.639, 8.682, 7.685], [8.898, 0.764, 15.866], [4.869, 7.239, 5.568], [4.262, 7.87, 10.071], [10.0, 7.893, 5.455], [8.78, 8.806, 6.036], [2.645, 9.775, 11.101], [7.026, 10.352, 8.892], [5.939, 1.695, 14.143], [2.532, 3.532, 12.632], [4.268, 4.153, 16.106], [2.233, 3.607, 10.997], [5.224, 0.85, 6.908], [3.758, 9.966, 8.594], [1.927, 4.9, 13.331], [4.095, 3.255, 12.706], [0.204, 5.249, 5.099], [0.657, 6.54, 7.337], [3.123, 9.007, 9.748], [5.748, 2.313, 6.387], [8.86, 1.307, 10.234], [7.135, 4.26, 19.298], [1.481, 4.216, 16.293], [8.075, 2.485, 24.895], [6.552, 7.62, 19.105], [7.877, 6.145, 18.881], [5.591, 4.211, 20.763], [5.368, 7.656, 20.723], [3.589, 8.085, 19.883], [9.015, 7.922, 18.924], [2.825, 5.99, 24.889], [10.187, 7.76, 20.707], [0.016, 2.488, 24.838], [1.161, 9.449, 21.255], [8.077, 5.984, 24.89], [2.818, 9.489, 24.893], [10.47, 7.741, 22.882], [9.221, 7.737, 24.468], [1.124, 7.735, 19.242], [6.634, 9.485, 23.368], [1.128, 2.438, 21.296], [9.222, 0.734, 24.47], [1.163, 6.051, 21.276], [7.748, 4.232, 23.079], [5.896, 9.341, 13.696], [9.254, 5.828, 20.392], [3.968, 0.736, 24.468], [5.221, 0.735, 22.884], [7.75, 0.733, 23.082], [2.408, 2.29, 19.648], [5.221, 7.734, 22.881], [3.969, 7.738, 24.465], [3.971, 4.237, 24.47], [10.007, 0.693, 20.795], [6.052, 9.553, 21.146], [7.948, 8.083, 12.742], [1.385, 5.99, 23.362], [7.85, 9.366, 18.282], [4.09, 6.299, 14.669], [6.635, 5.984, 23.367], [7.749, 7.736, 23.08], [5.221, 4.236, 22.885], [10.472, 0.736, 22.882], [6.529, 2.407, 21.245], [0.018, 5.989, 24.835], [2.481, 6.194, 19.636], [5.941, 2.006, 18.536], [5.685, 9.936, 18.454], [2.499, 7.741, 23.074], [2.5, 0.74, 23.077], [9.16, 9.43, 21.029], [6.634, 2.482, 23.368], [7.928, 2.423, 18.689], [1.382, 9.49, 23.363], [3.054, 5.588, 17.859], [5.48, 0.884, 20.326], [0.013, 9.49, 24.838], [1.385, 2.489, 23.365], [2.824, 2.489, 24.894], [4.108, 2.872, 20.483], [6.471, 5.726, 17.203], [8.04, 0.573, 19.46], [8.249, 10.353, 14.637], [5.26, 9.485, 24.836], [9.222, 4.234, 24.466], [5.266, 2.485, 24.842], [5.267, 5.989, 24.841], [8.07, 9.486, 24.901], [2.5, 4.238, 23.079], [6.576, 6.025, 21.261], [10.472, 4.223, 20.808], [10.471, 4.235, 22.88], [2.15, 9.516, 19.494], [6.711, 6.828, 14.714], [6.485, 4.175, 15.023], [5.406, 0.769, 11.666], [9.347, 5.775, 17.41], [7.766, 1.796, 16.53], [4.778, 0.198, 15.842], [3.479, 6.554, 12.137], [2.514, 6.562, 13.907], [5.551, 2.294, 16.288], [4.724, 7.819, 16.574], [10.161, 4.426, 16.555], [9.244, 10.304, 17.115], [5.758, 5.622, 15.606], [0.919, 0.716, 19.315], [5.13, 0.352, 13.357], [3.024, 2.751, 17.78], [3.519, 0.482, 19.972], [10.194, 1.42, 15.062], [2.856, 9.624, 17.542], [4.563, 9.432, 17.091], [9.259, 2.648, 20.32], [1.465, 4.24, 19.475], [1.992, 8.288, 13.278], [5.628, 2.966, 11.153], [9.656, 3.117, 17.655], [7.847, 8.515, 14.658], [4.202, 5.718, 20.527], [7.174, 8.78, 16.39], [1.462, 6.669, 15.236]]}, "structure_after_r2SCAN": {"cell_angstrom": [10.5, 10.5, 30.0], "elements": "Si Si O O O O Si Si O Si Si Si O O Si O O O O O Si Si Si O Si Si O O Si Si O Si O O O O O Si Si O O O O O O O O O O O Si O Si O O O Si O O O Si O O O O O O O O Si Si O O O O O Hf Hf Hf O O O Hf O O O O O Hf O Hf O Hf O O O O Hf O O Hf O Hf Hf Hf O O Hf Hf O Hf O O O O O Hf O O O O O Hf Hf Hf O Hf O Hf O O O O O O Hf O O O O O Hf O Hf O O O O O O O Mo Dy O Mo O Mo O Mo O O O O Mo O O O Dy O Mo O O O", "tags": "11101110100010000010101010011111000100001110011001001010010111100110010111211111121212222121212112221222111211222212111221212112221111222222112111111111111111111111111111111", "positions_angstrom": [[2.397, 9.72, 12.704], [7.818, 1.246, 8.999], [1.945, 5.72, 9.447], [2.651, 1.291, 7.095], [1.036, 0.073, 12.824], [9.58, 7.874, 14.893], [4.681, 6.566, 10.997], [8.625, 1.405, 5.986], [10.016, 3.755, 10.046], [2.862, 2.906, 7.026], [1.826, 6.92, 8.378], [10.411, 3.842, 5.936], [4.437, 5.1, 10.214], [6.499, 3.457, 7.259], [7.624, 4.631, 7.303], [4.256, 3.054, 6.104], [7.015, 5.874, 6.479], [8.949, 10.359, 5.563], [8.068, 3.605, 11.343], [7.37, 8.236, 5.437], [0.685, 1.55, 13.381], [3.783, 0.12, 7.133], [2.944, 4.507, 9.775], [3.461, 9.398, 6.102], [7.703, 7.205, 11.346], [7.291, 8.768, 8.644], [8.755, 1.414, 7.629], [8.844, 6.09, 11.002], [3.546, 4.141, 16.74], [9.386, 2.562, 11.016], [7.568, 8.128, 10.056], [8.698, 4.718, 10.208], [2.096, 7.242, 5.232], [6.136, 8.044, 7.754], [7.091, 1.838, 5.5], [10.048, 4.337, 14.68], [9.135, 4.276, 6.849], [0.604, 6.722, 5.72], [6.324, 7.329, 6.29], [3.176, 3.6, 8.484], [3.579, -0.022, 13.55], [2.025, 2.425, 13.333], [6.718, 2.296, 9.469], [7.843, 4.937, 8.867], [9.776, 2.42, 5.354], [6.248, 6.452, 11.477], [1.792, 8.298, 9.233], [1.421, 3.504, 6.519], [3.222, 7.095, 7.555], [10.109, 2.216, 12.372], [3.409, 7.758, 6.077], [8.639, 8.682, 7.685], [9.333, 0.778, 15.6], [4.869, 7.239, 5.568], [4.391, 7.828, 10.005], [10.0, 7.893, 5.455], [8.78, 8.806, 6.036], [2.868, 9.642, 11.161], [7.026, 10.352, 8.892], [6.238, 1.904, 13.749], [2.74, 3.642, 12.556], [4.82, 4.124, 15.706], [2.365, 3.582, 10.957], [5.224, 0.85, 6.908], [3.758, 9.966, 8.594], [2.029, 4.996, 13.139], [4.311, 3.584, 12.682], [0.204, 5.249, 5.099], [0.657, 6.54, 7.337], [3.222, 8.949, 9.741], [5.748, 2.313, 6.387], [8.964, 1.248, 10.206], [7.858, 4.327, 18.964], [2.077, 3.988, 16.063], [8.88, 2.514, 24.548], [7.243, 7.64, 18.739], [8.62, 6.19, 18.567], [6.332, 4.228, 20.418], [6.108, 7.667, 20.39], [4.328, 8.095, 19.549], [9.702, 7.995, 18.672], [3.63, 6.019, 24.542], [10.957, 7.807, 20.369], [0.822, 2.517, 24.491], [1.944, 9.46, 20.916], [8.882, 6.013, 24.543], [3.624, 9.518, 24.546], [11.276, 7.77, 22.534], [10.027, 7.766, 24.121], [1.868, 7.772, 18.87], [7.44, 9.514, 23.021], [1.887, 2.455, 20.96], [10.028, 0.763, 24.123], [1.958, 6.076, 20.914], [8.553, 4.261, 22.732], [6.303, 9.486, 13.319], [10.047, 5.849, 20.017], [4.774, 0.765, 24.121], [6.026, 0.764, 22.536], [8.555, 0.762, 22.735], [3.191, 2.286, 19.367], [6.027, 7.763, 22.534], [4.774, 7.767, 24.118], [4.776, 4.266, 24.123], [10.773, 0.747, 20.468], [6.845, 9.549, 20.813], [8.253, 8.046, 12.591], [2.19, 6.019, 23.015], [8.458, 9.416, 18.096], [4.187, 6.348, 14.688], [7.44, 6.013, 23.02], [8.554, 7.765, 22.733], [6.026, 4.264, 22.538], [11.278, 0.765, 22.535], [7.334, 2.461, 20.911], [0.823, 6.018, 24.488], [3.235, 6.226, 19.267], [6.612, 2.103, 18.317], [6.338, 10.022, 18.239], [3.304, 7.769, 22.727], [3.305, 0.768, 22.73], [9.947, 9.486, 20.723], [7.439, 2.511, 23.021], [8.627, 2.505, 18.403], [2.188, 9.519, 23.016], [3.696, 5.563, 17.472], [6.214, 0.919, 20.098], [0.818, 9.519, 24.491], [2.191, 2.517, 23.018], [3.629, 2.518, 24.547], [4.845, 2.855, 20.289], [6.976, 5.71, 16.886], [8.736, 0.628, 19.178], [8.643, 10.41, 14.365], [6.065, 9.514, 24.489], [10.027, 4.262, 24.119], [6.071, 2.514, 24.495], [6.073, 6.018, 24.494], [8.876, 9.514, 24.554], [3.305, 4.267, 22.732], [7.34, 6.055, 20.908], [11.253, 4.251, 20.458], [11.277, 4.263, 22.533], [2.909, 9.543, 19.166], [6.829, 7.084, 14.485], [7.004, 4.404, 14.584], [5.283, 0.872, 11.53], [9.863, 5.965, 16.964], [8.289, 1.854, 16.28], [5.453, 0.264, 15.51], [3.66, 6.697, 12.185], [2.647, 6.566, 13.909], [6.099, 2.324, 16.095], [5.193, 7.8, 16.447], [10.804, 4.651, 16.141], [9.735, 10.278, 16.791], [6.15, 5.667, 15.361], [1.674, 0.743, 18.983], [5.371, 0.425, 13.23], [3.887, 2.731, 17.495], [4.255, 0.487, 19.738], [10.599, 1.499, 14.88], [3.675, 9.843, 17.262], [5.346, 9.458, 16.793], [10.028, 2.693, 19.976], [2.25, 4.229, 19.143], [2.104, 8.309, 13.456], [5.888, 3.008, 11.339], [10.186, 3.405, 17.304], [8.15, 8.587, 14.439], [4.966, 5.729, 20.125], [7.478, 8.956, 16.189], [1.511, 6.331, 15.232]]}, "notes_on_the_results": {"known_limit": "Where our DFT code holds a lanthanide's 4f shell in the core, it uses pslibrary's PAW files with an added f projector. That projector was set by agreement with VASP, so a repeat in VASP isn't wholly independent. "}, "run_times": ["melt and quench of 2 cells with the learned potential PET-MAD, 64 runs (173 atoms): 3,286 to 8,444 s each on 4 vCPUs (AMD EPYC, Intel Xeon).", "r²SCAN relaxation in our DFT code, 126 runs (173 atoms): 131 to 970 s each on 16 vCPUs (AMD EPYC, Intel Xeon).", "HSE06 single point in our DFT code, 4 runs (173 atoms): 811 to 1,374 s each on 16 vCPUs (AMD EPYC, Intel Xeon)."]}